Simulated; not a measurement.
{"formula": "LaPt4Zn2Al", "space_group": "R-3m", "property": "electric field gradients and quadrupole couplings", "method": {"name": "r²SCAN", "program": "dft", "known_error": "These runs use's own PAW data, which differ from the ground state's."}, "notes": ["The gradients are for atoms at rest. Vzz is the tensor's principal value of largest size. A coupling is the size of eQVzz/h, for the isotope's tabulated quadrupole moment Q (Stone, IAEA, INDC(NDS)-0833, 2021). A site's number counts its element's sites in the structure's order.", "Spin–orbit coupling is left out, which can move the gradients at and beside Pt. In our tests it moved some heavy elements' by next to nothing, and Bi's in Bi₂Se₃ by over half."], "caution": "Some of these results are doubtful; see the notes after them.", "structure": {"cell": {"a": 4.294, "c": 26.279}, "sites": [["La", "3a", 0, 0, 0], ["Pt", "6c", 0, 0, 0.1351], ["Pt", "6c", 0, 0, 0.4055], ["Zn", "6c", 0, 0, 0.2401], ["Al", "3b", 0, 0, 0.5]], "relaxed_in": "r²SCAN", "starting_structure": "a calculated one from the Alexandria database"}, "values": {"sites": {"La": {"Vzz_1e21_V_per_m2": -13.1, "asymmetry": 0.0, "isotope": "139La", "quadrupole_coupling_size_MHz": 65.2, "highest_NQR_line_MHz": 14.0}, "Pt1": {"Vzz_1e21_V_per_m2": 0.84, "asymmetry": 0.0, "Vzz_axis": "along c (towards a neighbouring Zn)"}, "Pt2": {"Vzz_1e21_V_per_m2": 8.03, "asymmetry": 0.0, "Vzz_axis": "along c (towards a neighbouring Al)"}, "Zn": {"Vzz_1e21_V_per_m2": 4.94, "asymmetry": 0.0, "isotope": "67Zn", "quadrupole_coupling_size_MHz": 14.6, "highest_NQR_line_MHz": 4.37}, "Al": {"Vzz_1e21_V_per_m2": -0.32, "asymmetry": 0.0, "isotope": "27Al", "quadrupole_coupling_size_MHz": 1.13, "highest_NQR_line_MHz": 0.339}}}, "ground_state": {"method": "r²SCAN", "program": "dft", "energy_above_hull_meV_per_atom": 72, "magnetic_order": "none"}, "notes_on_the_results": {"notes": ["At Pt1, a coarser mesh of k-points changes the gradient by 25%.", "By Löwdin's projections in the DFT code, Pt1's d orbitals hold 9.19 electrons, and dxy + dx²−y² − (dxz + dyz)/2 − dz² is −0.06, with z along the axis of Vzz; Pt2's d orbitals hold 9.17 electrons, and dxy + dx²−y² − (dxz + dyz)/2 − dz² is 0.00, with z along the axis of Vzz. These counts move charge from anions to cations, so they compare only between sites with like neighbours, and to about 0.03 electron. A positive imbalance makes Vzz more positive, but uneven p orbitals, which aren't counted, often outweigh it.", "The gradient at Pt1 and Pt2 is what is left of large parts that cancel.", "At La, Zn and Al, a coarser mesh of k-points may change the gradient by up to a quarter, or by 0.04 × 10²¹ V/m² where it is small.", "We haven't compared a gradient at Pt1 and Pt2 with measurement, so the known error doesn't cover it."]}, "run_times": {"this_property": ["r²SCAN single point with electric field gradients (8 atoms, 3,200 k-points): 52 s on 4 vCPUs (Intel Xeon).", "r²SCAN single point with electric field gradients on a coarser k-mesh as a check (8 atoms, 1,350 k-points): 58 s on 4 vCPUs (Intel Xeon).", "r²SCAN single point (8 atoms, 722 k-points): 19 s on 4 vCPUs (AMD EPYC).", "Together these used 8.6 vCPU-minutes."]}}